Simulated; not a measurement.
{"formula": "In6S7", "space_group": "P2_1/m", "property": "point defect", "of": {"defect": "interstitial H"}, "method": {"name": "HSE06 supercell at one k-point, with the atoms held where r²SCAN left them after a search in PBEsol, and corrected for its size", "program": "VASP 6.6.1, with our DFT code for the band gap and the permittivities, and pydefect 0.10.1 for the correction", "known_error": "This sort of defect wasn't checked systematically, but donors' levels deeper than 0.1 eV were 0.3 eV from measured ones on average, and anion vacancies' 0.5 eV."}, "notes": ["Charges from +1 to −1 were calculated, in a supercell of 78 atoms whose images lie 10.0 Å apart. There, at one mean-value k-point, away from Γ, VASP relaxed 14 defect structures with PBEsol, and then, with r²SCAN, the best at each charge that the defect held. A relaxation stops, often at its first step in the second functional, once it is predicted to gain under 4 meV more in the first or 8 meV in the second, and that gain is counted. One that runs out of steps may have up to 50 meV left. The size correction (after Kumagai and Oba) uses a static permittivity of 20 to 69 by axis, from our DFT code's perturbation theory with r²SCAN. That functional gives this crystal a direct gap of only 0.46 eV, so the permittivity is a rough one, from a coarse k-mesh that avoids the points of high symmetry.", "Only its likeliest places were calculated, so a lower one may have been missed. Only the nearest neighbours are listed, so longer bonds may be left out."], "caution": "Some of these results are doubtful; see the notes after them.", "values": {"host_band_gap_eV": 0.81, "stable_charges": [1, 0], "further_charges_may_be_stable": true, "transition_levels": [{"charges": "+1/0", "above_valence_band_eV": null, "below_conduction_band_eV": null}]}, "structure": {"cell": {"a": 9.168, "b": 3.906, "c": 17.39, "beta": 101.98}, "sites": [["In", "2e", 0.0239, 0.25, 0.1035], ["In", "2e", 0.0711, 0.25, 0.6238], ["In", "2e", 0.327, 0.25, 0.9689], ["In", "2e", 0.4719, 0.25, 0.7768], ["In", "2e", 0.6442, 0.25, 0.4531], ["In", "2e", 0.8172, 0.25, 0.6875], ["S", "2e", 0.1163, 0.25, 0.8485], ["S", "2e", 0.1671, 0.25, 0.4971], ["S", "2e", 0.2381, 0.25, 0.2286], ["S", "2e", 0.537, 0.25, 0.0894], ["S", "2e", 0.5583, 0.25, 0.5898], ["S", "2e", 0.7511, 0.25, 0.324], ["S", "2e", 0.8313, 0.25, 0.9675]], "relaxed_in": "r²SCAN", "starting_structure": "a measured one from the Crystallography Open Database"}, "ground_state": {"method": "r²SCAN", "program": "our DFT code", "energy_above_hull_meV_per_atom": 23, "magnetic_order": "none"}, "notes_on_the_results": {"notes": ["VASP then ran HSE06 on four of the defect's structures and on the perfect cell, with the atoms held. Those are the states that were stable in r²SCAN or might become so, and the hybrid hasn't tested any other charge. The valence-band top is the perfect cell's highest level, moved by r²SCAN's step from its k-point to the true top, and the gap of 0.8 eV is HSE06's by our DFT code.", "As the Fermi level rises through the gap, the defect's charge goes from +1 to 0. (+1/0) isn't settled: at a charge of 0, not every starting structure settled in the search for a distortion that traps its electron. It isn't known whether the defect can turn negative.", "Counting from the valence-band top, the study from r²SCAN's energies, in the same gap, has (+1/0) at 0.61 eV. That study's energy at a charge of 0 isn't plain r²SCAN's, whose self-interaction tends to spread a carrier. The trapped electron's energy is taken from its orbital, as calculated in the same structure without that carrier. Not all of that study's levels are settled.", "At a charge of +1, it has 1 S at 1.34 Å.", "These further numbers aren't settled. By HSE06's own states, at +1, 0 and −1, (+1/0) lies 0.03 eV inside the conduction band. The energy of so spread an electron depends on the cell. At its one k-point, the perfect crystal's lowest empty level lies 0.31 eV above the conduction-band bottom, and the electron gains up to 0.07 eV by exchange with itself.", "No starting structure put a second electron into the first one's distortion, so a state with two may lie lower than any here, which would deepen its level or add one.", "The remaining notes are on the crystal's structure and ground state.", "In r²SCAN, a gap as narrow as this crystal's is often half the real one, or less."]}, "run_times": {"this_property": ["Our DFT code, r²SCAN single point (26 atoms, 16 k-points): 12 s on 4 vCPUs (AMD EPYC).", "Our DFT code, r²SCAN single point (26 atoms, 72 k-points): 11 s on 16 vCPUs (AMD EPYC).", "Our DFT code, HSE06 single point with band energies (26 atoms, 30 k-points, bands at 2 k-points): 4.8 min on 32 vCPUs (AMD EPYC).", "Our DFT code, r²SCAN single point with band energies (26 atoms, 42 k-points, bands at 4 k-points): 11 s on 16 vCPUs (AMD EPYC).", "Our DFT code, r²SCAN DFPT permittivity and Born charges with their ground state (26 atoms, 18 k-points): 5.8 min on 16 vCPUs (AMD EPYC).", "Our DFT code, r²SCAN DFPT Γ-point phonons with their ground state (26 atoms, 18 k-points): 45 min on 16 vCPUs (AMD EPYC).", "pydefect, finite-size charge corrections, 21 runs: 2 to 4 s each on 4 vCPUs (AMD EPYC), summing to 71 s.", "Its runs, timed or not, include those on the perfect crystal, and the semilocal search for the defect's structures."]}}